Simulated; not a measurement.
{"formula": "Ag3Sc3ZrSe8", "space_group": "R-3m", "property": "Bader charges", "method": {"name": "r²SCAN, with Bader's analysis of the density", "program": "our DFT code", "known_error": "In our tests on over 100 crystals, our DFT code's and VASP's mean charges of an element differed by 0.01 e in the median, and by about 0.3 e at most, in perchlorates, where our DFT code's match a calculation with all the electrons."}, "notes": ["A Bader charge is not an oxidation state: in a salt it's usually smaller, and in an alloy it also counts how the atoms share the space.", "Our own script averages the atoms' charges, and gives any maximum of the density on a bond between two like atoms of a non-metal or metalloid to those atoms.", "The remaining notes are on the crystal's structure and ground state.", "r²SCAN puts Cu's and Ag's filled d levels too high, so such a compound's gap is typically 0.6 to 1.1 eV too narrow, and can close."], "values": {"mean_charges_e": {"Ag": 0.47, "Sc": 1.8, "Zr": 2.09, "Se": -1.11}, "mean_basin_volumes_Å3": {"Ag": 19.6, "Sc": 10.8, "Zr": 13.4, "Se": 30.5}}, "structure": {"cell": {"a": 7.803, "c": 19.894}, "sites": [["Ag", "9d", 0.5, 0, 0.5], ["Sc", "9e", 0.5, 0, 0], ["Zr", "3a", 0, 0, 0], ["Se", "6c", 0, 0, 0.2563], ["Se", "18h", 0.1668, 0.8332, 0.5902]], "relaxed_in": "r²SCAN", "starting_structure": "a calculated one from the Alexandria database"}, "ground_state": {"method": "r²SCAN", "program": "our DFT code", "energy_above_hull_meV_per_atom": 38, "magnetic_order": "none"}, "run_times": {"this_property": ["Our DFT code, r²SCAN single point with Bader charges (15 atoms, 5×5×5 k-mesh): 24 s on 4 vCPUs (AMD EPYC)."]}}